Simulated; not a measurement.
{"formula": "ZnGa", "space_group": "C2/m", "property": "optical response and colour of a metal", "method": {"name": "r²SCAN", "program": "dft", "known_error": "In our tests on 21 metals, its reflectance near 633 nm missed the measured one by 4 percentage points in the median, but by 19 to 28 in copper, TiN and AuAl₂, and in an earlier test by 38 in VN."}, "notes": ["The spectrum is that of independent particles, without local fields or spin–orbit coupling. The free electrons' damping isn't calculated, but taken as 0.1 eV. The transitions between bands are smeared by 0.1 eV, and their lifetimes, which would smooth peaks and dips, are left out.", "A reflectance is a flat surface's at normal incidence, and the colour is that of its mirror reflection in daylight. They and ε are means over polarisations. The film is free-standing and has that mean ε, and the sunlight is AM1.5G. The sphere is far smaller than the wavelength, and a value for a range is a mean over photon energy. The dip is the lowest clear local minimum from 390 to 750 nm, and its place is only rough.", "The lowest plasmon is taken as the first energy at which ε₁ rises through zero with an ε₂ under 2, or under 5 if that zero is sharp. The strongest peak of energy loss can lie far higher. Over 8 eV ε₁ often grazes zero, so the plasmon can be many eV wide, and another zero could have counted. Its energy hasn't been tested against measurement."], "caution": "The crystal's structure or ground state is in some doubt; see the notes after the results.", "structure": {"cell": {"a": 10.136, "b": 2.838, "c": 9.093, "beta": 92.7}, "sites": [["Zn", "4i", 0.1062, 0, 0.1279], ["Zn", "4i", 0.2747, 0, 0.3813], ["Ga", "4i", 0.369, 0, 0.1195], ["Ga", "4i", 0.4558, 0, 0.632]], "relaxed_in": "r²SCAN", "starting_structure": "a calculated one from the Alexandria database"}, "values": {"unscreened_plasma_energy_of_free_electrons_eV": 9.04, "least_unscreened_plasma_energy_over_polarisations_eV": 8.25, "polarisation_of_plasmon_and_onset": "in the direction in which the crystal conducts best", "lowest_plasmon_eV": 13.44, "interband_onset_eV": null, "reflectance_percent": {"450 nm": 83, "550 nm": 82, "633 nm": 79, "650 nm": 79}, "permittivity_at_633_nm": {"ε1": -28, "ε2": 38}, "dip_in_reflectance": {"wavelength_nm": 700, "reflectance_percent": 78}, "interband_ε2": {"0.5 eV": 110, "0.75 eV": 80, "1 eV": 56, "1.25 eV": 44, "1.5 eV": 37, "2 eV": 37, "3 eV": 11, "5 eV": 2.1}, "plasmonic_quality_−ε1/ε2_at_633_nm": 0.74, "colour_CIELAB": {"L*": 92, "a*": -1, "b*": -2, "C*": 2}, "sunlight_absorbed_by_an_opaque_piece_percent": 17, "daylight_through_a_10_nm_film_percent": 8, "width_of_hyperbolic_range_eV": 0.0, "absorption_of_a_small_sphere_in_water_um2_per_um3": {"400 to 700 nm": 4.8, "700 to 1350 nm": 1.8}, "mean_interband_ε2_from_800_to_2500_nm": 62}, "ground_state": {"method": "r²SCAN", "program": "dft", "energy_above_hull_meV_per_atom": 67, "magnetic_order": "none"}, "notes_on_the_results": {"notes": ["The free electrons' plasma energy is 9.04 eV (10.3 at 29° from c, 8.5 along b and 8.2 at 26° from a). The plasmon is given for light polarised in the direction in which the crystal conducts best. With the transitions between bands, the lowest plasmon lies at 13.44 eV, where that polarisation's ε₁ rises through zero and ε₂, with the free electrons' part, is 0.37.", "For light polarised in the direction in which the crystal conducts best, the ε₂ of the transitions between bands is already over 1 at 0.3 eV, the lowest energy that is looked at, so no onset is given. A clear window, in which it stays under 1 just above the plasmon, is looked for only where the plasmon lies under 5 eV.", "At 633 nm, by axis, ε is −45 + 22i at 38° from c, −25 + 34i along b and −15 + 58i at 35° from a. Depending on the polarisation, the reflectance runs from 73 to 88%, a contrast of 15 points.", "The absorption of a small sphere of it in water has no strong, clear peak between 0.5 and 5 eV, but rises to 44 μm² per μm³ by 5 eV. The sphere's plasmon needs ε₁ near −3.5 and a small ε₂.", "The remaining notes are on the crystal's structure and ground state.", "The crystal's relaxation moved far from the starting structure.", "The crystal's relaxation began in space group P-1 with 8 atoms in the primitive cell, and ended within 0.03 Å of the higher symmetry of space group C2/m.", "Another structure of this formula, one from Alexandria in space group Cmcm, lies 16 meV per atom below the crystal."]}, "run_times": {"this_property": ["r²SCAN single point with independent-particle optics (8 atoms, 480 k-points, 92 bands, k·p interpolation between the k-points): 32 s on 16 vCPUs (AMD EPYC)."]}}